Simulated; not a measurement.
{"formula": "C6H10BaNiO11", "space_group": "Cc", "property": "Bader charges", "method": {"name": "r²SCAN+U+rVV10 (U = 2.4 eV on Ni), with Bader's analysis of the density", "program": "our DFT code", "known_error": "In our tests on over 100 crystals, our DFT code's and VASP's mean charges of an element differed by 0.01 e in the median, and by about 0.3 e at most, in perchlorates, where our DFT code's match a calculation with all the electrons."}, "notes": ["Sites are numbered by element in the order of the structure's list, and are given only where an element's atoms differ by 0.05 e or more.", "A Bader charge is not an oxidation state: in a salt it's usually smaller, and in an alloy it also counts how the atoms share the space.", "Our own script averages the atoms' charges, and gives any maximum of the density on a bond between two like atoms of a non-metal or metalloid to those atoms.", "The remaining notes are on the crystal's structure and ground state.", "In our tests on oxides of divalent Mn or Ni, the gap in r²SCAN with a U was mostly too narrow, by up to 1.8 eV.", "r²SCAN+U+rVV10 can choose the wrong magnetic order, or give one to a crystal that really has none."], "caution": "The crystal's structure or ground state is in some doubt; see the notes after the results.", "structure": {"cell": {"a": 11.979, "b": 13.852, "c": 7.086, "beta": 90.87}, "sites": [["Ba", "4a", 0.0009, 0.0872, 0.0023], ["Ni", "4a", 0.2395, 0.2536, 0.1347], ["H", "4a", 0.048, 0.3238, 0.211], ["H", "4a", 0.0678, 0.1557, 0.6008], ["H", "4a", 0.1187, 0.4316, 0.9056], ["H", "4a", 0.1226, 0.325, 0.392], ["H", "4a", 0.1584, 0.4442, 0.6654], ["H", "4a", 0.296, 0.1011, 0.9543], ["H", "4a", 0.3685, 0.0587, 0.5537], ["H", "4a", 0.3705, 0.1835, 0.8757], ["H", "4a", 0.4057, 0.0885, 0.3197], ["H", "4a", 0.445, 0.3803, 0.0756], ["C", "4a", 0.1385, 0.2972, 0.7628], ["C", "4a", 0.1705, 0.4021, 0.7935], ["C", "4a", 0.2326, 0.0744, 0.3555], ["C", "4a", 0.2907, 0.4109, 0.8629], ["C", "4a", 0.3472, 0.1045, 0.4334], ["C", "4a", 0.3657, 0.2097, 0.4832], ["O", "4a", 0.0201, 0.0985, 0.6201], ["O", "4a", 0.1201, 0.2686, 0.5981], ["O", "4a", 0.1219, 0.3434, 0.2568], ["O", "4a", 0.1324, 0.2419, 0.9058], ["O", "4a", 0.1745, 0.1334, 0.2585], ["O", "4a", 0.2027, 0.0103, 0.8886], ["O", "4a", 0.32, 0.3595, 0.0027], ["O", "4a", 0.3446, 0.1553, 0.9936], ["O", "4a", 0.3413, 0.2742, 0.3631], ["O", "4a", 0.3554, 0.4679, 0.7822], ["O", "4a", 0.4112, 0.2303, 0.6401]], "relaxed_in": "r²SCAN+U+rVV10 (U = 2.4 eV on Ni)", "starting_structure": "a measured one from the Crystallography Open Database"}, "values": {"mean_charges_e": {"Ba": 1.7, "Ni": 1.4, "H": 0.41, "C": 1.14, "O": -1.28}, "charges_of_unlike_sites_e": {"H1": 0.62, "H2": 0.64, "H3": 0.07, "H4": 0.65, "H5": 0.06, "H6": 0.63, "H7": 0.05, "H8": 0.63, "H9": 0.08, "H10": 0.64, "C1": 1.73, "C2": -0.03, "C3": 1.75, "C4": 1.74, "C5": -0.05, "C6": 1.72, "O1": -1.31, "O2": -1.26, "O3": -1.24, "O4": -1.29, "O5": -1.28, "O6": -1.28, "O7": -1.27, "O8": -1.24, "O9": -1.27, "O10": -1.3, "O11": -1.29}, "mean_basin_volumes_Å3": {"Ba": 23.8, "Ni": 8.8, "H": 3.8, "C": 6.4, "O": 16.1}}, "ground_state": {"method": "r²SCAN+U+rVV10", "program": "our DFT code", "energy_above_hull_meV_per_atom": 70, "magnetic_order": "ferromagnetic", "kind_of_order_is_decided_in_this_method": false}, "notes_on_the_results": {"notes": ["The basins leave out 3% of the cell, where the density is under 0.001 electrons per bohr³.", "The remaining notes are on the crystal's structure and ground state.", "The magnetic order is undecided, since the lowest states are too close to rank with confidence."]}, "run_times": {"this_property": ["Our DFT code, r²SCAN+U+rVV10 single point with Bader charges (58 atoms, 64 k-points, spin-polarised): 2.8 min on 16 vCPUs (AMD EPYC)."]}}